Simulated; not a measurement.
{"formula": "Bi2SnS4", "space_group": "R-3m", "property": "band gap", "method": {"name": "HSE06, without phonons or spin–orbit coupling, but for the values that name the coupling", "program": "dft", "known_error": "In our tests on 56 compounds of Tl, Pb or Bi, HSE06 without spin–orbit coupling missed the measured gap by 0.5 eV on average, and was usually too wide."}, "notes": ["HSE06's band edges were sought on its k-mesh, at points where the ground state's bands lie at or near their edges, and where its own levels pointed to a narrower gap. So a place that symmetry doesn't fix is usually taken from those bands, and is only rough.", "The change that spin–orbit coupling makes to the gap is from HSE06 made self-consistent with it.", "The gap with the coupling is the one to compare with measurement.", "In our tests on 16 gaps under 4 eV, HSE06 with the coupling was 0.2 eV narrower than measured on average, and it can be 1 eV narrower in an ionic crystal.", "Coordinates of k are in the reciprocal axes of the conventional cell.", "The remaining notes are on the crystal's structure and ground state.", "The ground state's two gaps alone don't show whether spin–orbit coupling has inverted the bands."], "caution": "Some of these results are doubtful; see the notes after them.", "structure": {"cell": {"a": 4.036, "c": 38.141}, "sites": [["Bi", "6c", 0, 0, 0.4269], ["Sn", "3a", 0, 0, 0], ["S", "6c", 0, 0, 0.1305], ["S", "6c", 0, 0, 0.2891]], "relaxed_in": "r²SCAN+rVV10", "starting_structure": "a calculated one, made by putting other elements into a structure from the Materials Project or the Crystallography Open Database and relaxing it with the learned potential PET-OMat"}, "values": {"band_gap_eV": 1.03, "gap_type": "indirect", "valence_top_at": "near k = (0, 0.35, 1.34)", "conduction_bottom_at": "zone-boundary point k = (0, 0, 1.5)", "least_direct_gap_eV": 1.12, "least_direct_gap_at": "zone-boundary point k = (0, 0, 1.5)", "band_gap_with_spin_orbit_eV": 0.5, "least_direct_gap_with_spin_orbit_eV": 0.62}, "measured": ["Measured on SnBi2S4 (hexagonal): band gap 0.54 eV."], "ground_state": {"method": "r²SCAN+rVV10", "program": "dft", "energy_above_hull_meV_per_atom": 48, "band_gap_eV": 0.77, "band_gap_with_spin_orbit_eV": 0.28, "magnetic_order": "none"}, "notes_on_the_results": {"notes": ["In so narrow a gap the coupling may have inverted the bands, which this calculation doesn't check.", "The remaining notes are on the crystal's structure and ground state.", "Another structure of this formula, one built by analogy with a form of PbBi₂S₄, in space group Pnma, lies 27 meV per atom below the crystal."]}, "run_times": {"this_property": ["HSE06 single point with band energies (7 atoms, 100 k-points, bands at 5 k-points): 16 s on 16 vCPUs (AMD EPYC).", "HSE06+SOC single point with band energies, 2 runs (7 atoms, 100 k-points): 98 s (bands at 2 k-points) and 1.7 min (bands at 3 k-points) on 16 vCPUs (AMD EPYC).", "Together these used 57 vCPU-minutes."]}}